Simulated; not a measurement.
{"title": "A matched pair for the selective deposition of Ru: RuCp₂, with no inhibitor, on Ru(0001) and on hydroxylated cristobalite", "precursor": "RuCp₂ [bis(cyclopentadienyl)ruthenium]", "co-reactant": "H₂ [hydrogen]", "series": ["Selective deposition: each precursor, with no inhibitor, on two surfaces. The first is bare Ru(0001), and the second is α-cristobalite SiO₂(101) with 4.9 single silanols per nm²", "Selective deposition: RuCp₂ [bis(cyclopentadienyl)ruthenium], with no inhibitor, on two surfaces. The first is bare Ru(0001), and the second is each member in turn"], "method": "Plane-wave PAW DFT, on periodic slabs. Learned potentials quenched any glass and proposed the poses and paths, and r²SCAN+rVV10 refined the lowest, so it gives the structures, bond lengths and charges. The other functionals' energies are single points on those structures, with hybrids only where the slab has a gap. A lower pose or path may exist, and only a few sorts of first reaction were searched.", "known_errors": "Such calculations failed our test of whether they predict a measured selectivity. A kinetic rule, which we fixed beforehand, turned their energies into a call of growth on one surface, on the other, or with no selectivity. It was right for 22 of 50 published cases (44%), where always saying “no selectivity” is right for 25. Of the 25 selective cases it got 6 and had 3 backwards, and it called 9 of the other 25 selective. Where all the functionals agreed it was right for 19 of 38. On 24 further cases it got 11, as does that same guess. This tests the slabs, the energies and that rule together, and says nothing of any one energy's accuracy. The simpler comparisons of rates that are given here weren't tested themselves, and neither they nor the methods' agreement should be read as a forecast of whether or where a film grows. Each surface is one small, ideal patch, which is taken to stay as it is. A rate is that of the most reactive site that was found, however scarce, so a face with few such sites can seem as reactive as one with many. Steps, grain boundaries, dirt, later reactions, the precursor's decomposition in the gas and the growth of nuclei are left out, so a ratio of first steps' rates isn't a film's selectivity. This method's transition states missed our check against measurements: r²SCAN+rVV10 put 18 of 19, mostly of small molecules on silicon and metals, lower against the gas than experiments do, and was off by 0.38 eV on average (76% of their mean size, or 3.7 decades in a rate at 250 °C), and rev-vdW-DF2 by 0.30 eV (59%). A second check judged r²SCAN+rVV10's mean errors by pass marks that we fixed beforehand. Its measurements are mostly of small molecules, and its desorptions mostly of weakly bound ones, near 200 K. The 55 free-energy barriers to desorption from metals were 22% off, mostly too high, which passes, but is no better than guessing one value for all (rev-vdW-DF2 was 30% off, mostly too low, and misses). Without Au and Ag r²SCAN+rVV10's error is 32%, which would miss. The 31 on bare oxides and graphite were 18% off, which passes (rev-vdW-DF2 was 29% off, and misses). The 20 prefactors of desorption were 1.5 decades off, mostly too high, which only just passes, but is no better than guessing one value for all. The 16 free-energy barriers to a first reaction on metals were 26% off, mostly too low, which misses (rev-vdW-DF2 was 26% off, mostly too low, and misses). The 14 free-energy barriers to a layer's decomposition on metals were 51% off, mostly too high, which misses, and is no better than guessing one value for all (rev-vdW-DF2 was 50% off, and misses). The worst was four times too high, in a perfect layer that left its fragments no free site, and 3 more layers gave no value. The 10 chances that a precursor reacts at a collision were 4.2 decades off, too high in 8, which misses, and is no better than guessing one value for all (rev-vdW-DF2 was 4.0 decades off, too high in 8, and misses). About half of those references are our estimates from the dose that saturates a face, whereas the calculation is for its best site. The 12 chances that H₂ or CH₄ reacts at a collision with a metal were 1.6 decades off, too high in 12, which passes (rev-vdW-DF2 was 1.0 decades off, too high in 10, and passes). The 43 full layers' densities were 27% off, which misses. On metals the outcome was right for 42 of 43 molecules that react on heating, and 18 of 27 that leave whole, which misses. Another 5 of its slowest cases hadn't ended. No rate was checked for a precursor of Mo, Ru or Hf, on a native oxide, or for any precursor on a layer.", "definitions": "Energies are electronic ones, in eV, with no zero-point term. A binding energy, a top and a reaction energy count from the surface and the molecule apart, and are negative where they lie lower. A reaction's top is its highest saddle, or what stands in for one, and its products may lie higher still. Its barrier is that top above the whole molecule's bound state, as it's given. No barrier was searched between that state and the gas or a path's start, so the desorption barrier is taken as the binding's size. A reaction's values are those of the site where its path was followed, and its product may lie lower at another. A table of the fastest reaction's rates takes each method's own fastest at each temperature. A star marks what is bound to the surface, and ·H a molecule or ligand that has taken up a hydrogen.", "rates": {"about": "Rates are by transition-state theory, from each named method's energies on r²SCAN+rVV10's structures, with a value for each temperature. The spread is the range of the methods' logarithms. rev-vdW-DF2 and optB88-vdW are close kin, so their agreement shows little. Gases are ideal, with their translation, rigid rotation, symmetry number and spin. Calculated vibrations are r²SCAN+rVV10's harmonic ones, of the whole molecule and of the surface's light atoms that it engages. A small imaginary one counts as real, and any under 50 cm⁻¹ is raised to that. Every site is taken to cover 0.2 nm², to match the calculated one, to ignore its neighbours and to trap each molecule that strikes it while it's empty. Desorption follows from that by detailed balance. “At once” marks a constant over kT/h, about 10¹³ s⁻¹, where this theory fails and no spread is given. A reaction's rate is how fast an unreacted site is converted for good, if that were its only reaction. A product can fall back until its by-product leaves, or until a further step uses it up, which is assumed to take a second. Only the time that a site spends unreacted is counted, so a rate can exceed that step's. An H atom that splits off an arriving molecule on a metal is assumed not to return. The rate includes the wait for a molecule, so it can't exceed the collisions, and methods that all reach that limit may still differ on the barrier. Tunnelling, other conformers and a weakly bound molecule's free gliding are left out, so the spread isn't the whole error. These are single steps on an ideal face, and not rates of growth.", "celsius": [150, 250, 350], "pressures_Pa": {"precursor": 10, "co-reactant": 100}}, "surfaces": {"Ru(0001)": {"is": "bare Ru(0001)", "work_function_eV": {"r²SCAN+rVV10": 5.15}}, "hydroxylated cristobalite": {"is": "α-cristobalite SiO₂(101) with 4.9 single silanols per nm²", "slab's_band_edges_from_the_vacuum_eV": {"r²SCAN+rVV10": {"highest_filled": -8.31, "lowest_empty": -1.59}, "HSE06-D3(BJ)": {"highest_filled": -9.17, "lowest_empty": -1.4}}}}, "precursor_on_the_clean_surfaces": {"Ru(0001)": {"doubts": ["Some of these results are doubtful; see the notes after them."], "whole_molecule": {"shortest_distances_Å": {"its Ru to the face's Ru": 2.47, "its C to the face's Ru": 2.13}, "its_most_stretched_bond": "Ru–C, by 111%", "bader_charge_of_the_bound_molecule_e": -0.47, "binding_energy_eV": {"r²SCAN+rVV10": -2.71, "rev-vdW-DF2": -2.33, "optB88-vdW": -2.21, "spread": "0.50 eV (18%)"}, "vibrations": "calculated"}, "fastest_reaction_by_r²SCAN+rVV10_at_250_C": {"equation": "RuCp₂ → C₁₀H₉Ru* + H*, by C–H scission", "doubts": ["Some of these results are doubtful; see the notes after them."], "sort": "scission of one of its C–H bonds", "lengths_at_its_top_Å": {"C–H, parting": 1.55}, "bader_charge_of_the_gas's_atoms_at_its_end_e": -0.76, "vibrations": "calculated", "log10_prefactor_per_second_at_250_C": 12.5, "notes_on_the_results": {"doubts": ["By r²SCAN+rVV10 at 250 °C its H could return within a second, so its rate holds only if that H is carried off."]}}, "log10_rate_of_the_fastest_reaction_per_site_per_second": {"r²SCAN+rVV10": [4.2, 4.2, 4.1], "rev-vdW-DF2": [4.2, 4.2, 4.1], "optB88-vdW": [4.2, 4.2, 4.1], "spread": [0.0, 0.0, 0.0]}, "notes_on_the_results": {"doubts": ["The bound molecule comes within 2.9 Å of its periodic image, so its energy includes that contact.", "The bound molecule has a bond far longer than in the gas (Ru–C, by 111%), so it's only loosely called whole. Its binding, and the barriers that count from it, are those of a molecule that has already opened or partly come apart."]}}}, "co_reactant_on_the_clean_surface": {"Ru(0001)": {"doubts": ["Some of these results are doubtful; see the notes after them."], "whole_molecule": {"shortest_distances_Å": {"its H to the face's Ru": 1.7}, "its_most_stretched_bond": "H–H, by 28%", "bader_charge_of_the_bound_molecule_e": -0.07, "binding_energy_eV": {"r²SCAN+rVV10": -0.68, "rev-vdW-DF2": -0.51, "optB88-vdW": -0.43, "spread": "0.25 eV (37%)"}, "vibrations": "calculated", "desorption": {"log10_prefactor_per_second_at_250_C": 14.7, "log10_rate_constant_per_second": {"r²SCAN+rVV10": [7.1, 8.5, 9.5], "rev-vdW-DF2": [9.1, 10.2, 10.9], "optB88-vdW": [10.1, 11.0, 11.6], "spread": [3.0, 2.5, 2.1]}}}, "fastest_reaction_by_r²SCAN+rVV10_at_250_C": {"equation": "H₂ → H* + H*", "doubts": ["Some of these results are doubtful; see the notes after them."], "sort": "scission of its H–H bond", "lengths_at_its_top_Å": {"H–H, parting": 1.17}, "bader_charge_of_the_gas's_atoms_at_its_end_e": -0.56, "barrier_eV": {"r²SCAN+rVV10": 0.02, "rev-vdW-DF2": 0.03, "optB88-vdW": 0.04, "spread": "0.02 eV"}, "top_eV": {"r²SCAN+rVV10": -0.66, "rev-vdW-DF2": -0.48, "optB88-vdW": -0.38, "spread": "0.28 eV (42%)"}, "reaction_energy_eV": {"r²SCAN+rVV10": -1.38, "rev-vdW-DF2": -1.17, "optB88-vdW": -1.04, "spread": "0.34 eV (25%)"}, "vibrations": "calculated", "notes_on_the_results": {"doubts": ["By r²SCAN+rVV10 at 250 °C its H could return within a second, so its rate holds only if that H is carried off."]}}, "log10_rate_of_the_fastest_reaction_per_site_per_second": {"r²SCAN+rVV10": [6.3, 6.2, 6.2], "rev-vdW-DF2": [6.3, 6.2, 6.2], "optB88-vdW": [6.3, 6.2, 6.2], "spread": [0.0, 0.0, 0.0]}, "notes_on_the_results": {"doubts": ["The bound molecule has a bond far longer than in the gas (H–H, by 28%), so it's only loosely called whole."]}}}, "comparison": {"about": "These are calculated steps on ideal slabs, and no forecast of whether or where a film grows, even where the methods agree. A rule that we built on such steps called 22 of 50 published cases of selective deposition rightly (44%), where always saying “no selectivity” gets 25. What follows comes from the same states as the rates above. The precursor's uptake is how often an empty site gains it for at least a second. Where the bound molecule stays that long, every collision is assumed to count, less any that a calculated saddle before that state turns back. Otherwise it's the collisions times the chance of its likeliest reaction that leaves its central atom there. It has a range where a product can fall back or carry that atom off, or where the whole molecule, if it ignored its neighbours, would fill most sites but leaves within a second, as the further step that uses that state up takes a second or no time. Where r²SCAN+rVV10 has a by-product leave within that second, its calculated exit is the further step, and gives no range.", "log10_of_the_precursor's_uptake_on_Ru(0001)_over_that_on_hydroxylated cristobalite": {"r²SCAN+rVV10": [22.2, 17.8, 14.8], "rev-vdW-DF2": [22.6, 18.1, 15.0], "optB88-vdW": [19.4, 15.6, 12.9], "spread": [3.2, 2.5, 2.1]}, "at_250_C": "By r²SCAN+rVV10, on Ru(0001) the precursor binds by 2.7 eV and stays, and is assumed to be taken up at every collision, which is an upper limit, as any barrier on its way in is left out. On Ru(0001) its bound state already has a bond far longer than in the gas, and so is partly reacted. On hydroxylated cristobalite the precursor is taken up by reacting (O–H* + RuCp₂ → O–Ru(C₅H₅)* + CpH), at under 10^-10 s⁻¹. On hydroxylated cristobalite part of that reaction's way has no calculated top, so the rate may be too high. Its calculated uptake is at least tenfold faster on Ru(0001) by all 3 methods."}}